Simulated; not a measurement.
{"formula": "LuSb2O4Cl", "space_group": "P4/mmm", "property": "refractive index and optical absorption", "method": {"name": "r²SCAN by independent particles, moved to HSE06's gap, without excitons, local fields, phonons or spin–orbit coupling", "program": "dft", "known_error": "In our tests on 54 crystals with direct gaps over 1.2 eV, it missed the refractive index measured below the gap by 3% on average, while Abbe numbers were about a quarter too high, and absorption near the edge was often only half the measured."}, "notes": ["If p, d or f levels of Sb form a band edge, spin–orbit coupling mixes them, which can shrink the spread between polarisations.", "r²SCAN puts lutetium's filled 4f level too high, so it may form the valence top here or mix into it, where a real crystal's doesn't.", "The onsets share the error of HSE06's gap. In our tests on 31 oxides and halides of Zn, Cd, Ga, In, Ge, Sn or Sb, HSE06's gap was nearly always narrower than the measured one, by 0.55 eV on average.", "The remaining notes are on the crystal's structure and ground state.", "The gap in r²SCAN is typically 20 to 30% too narrow, by our tests."], "structure": {"cell": {"a": 3.745, "c": 8.754}, "sites": [["Lu", "1a", 0, 0, 0], ["Sb", "2h", 0.5, 0.5, 0.2765], ["O", "4i", 0, 0.5, 0.1559], ["Cl", "1b", 0, 0, 0.5]], "relaxed_in": "r²SCAN", "starting_structure": "a calculated one from the Alexandria database"}, "values": {"refractive_index_at_long_wavelengths": 2.31, "electronic_permittivity": 5.33, "refractive_index_at_589_nm": 2.43, "refractive_index_at_589_nm_by_polarisation": {"across c": 2.44, "along c": 2.39}, "birefringence_at_long_wavelengths": 0.092, "birefringence_at_589_nm": 0.053, "abbe_number": null, "onset_of_direct_absorption_at_1_per_μm_eV": 2.51, "onset_above_band_gap_eV": 0.7, "onset_of_direct_absorption_at_10_per_μm_eV": 4.05, "direct_absorption_at_589_nm_per_μm": 0, "efficiency_of_an_ideal_solar_cell_0.5_μm_thick_by_direct_absorption_percent": 7.7}, "ground_state": {"method": "r²SCAN", "program": "dft", "energy_above_hull_meV_per_atom": 0, "magnetic_order": "none"}, "notes_on_the_results": {"notes": ["Every transition is moved up by 0.57 eV, which makes the least direct gap 2.45 eV, as in HSE06. The band gap in HSE06 is 1.80 eV, and without phonons nothing is absorbed between the two.", "The transition across r²SCAN's least direct gap, at Γ, is allowed: its Kane energy 2|p|²/m is 1.49 eV, as a mean over polarisations (0.00 across c and 4.5 along c).", "Some polarisation reaches 1 per μm at 2.46 eV, and at 3.71 eV all of them do, a spread of 1.26 eV. By axis, it is first reached at 3.71 eV across c and 2.46 eV along c.", "Up to 9 eV, the mean ε₂, smoothed by 0.1 eV, has peaks of 5.0 at 4.6 eV and 11 at 6.5 eV.", "The mean index rises by 0.1275 from 656 to 486 nm, for an Abbe number of 11.2, which doesn't count, since the crystal absorbs at or near those wavelengths.", "Sunlight (AM1.5G) offers 19.5 mA/cm² above the band gap of 1.80 eV, of which a film 500 nm thick on a mirror, with no reflection at its front, absorbs 5.7 by direct transitions. With only the radiative loss of a perfect absorber with that gap, a film's efficiency would be 7.7%. With so indirect a gap a real film also absorbs with a phonon's help, as silicon does, and could be far more efficient."]}, "run_times": {"this_property": ["HSE06 single point with band energies (8 atoms, 147 k-points, bands at 3 k-points): 14 s on 16 vCPUs (Intel Xeon).", "r²SCAN single point with independent-particle optics (8 atoms, 128 k-points, 75 bands, k·p interpolation between the k-points): 48 s on 4 vCPUs (Intel Xeon).", "r²SCAN single point with independent-particle optics (8 atoms, 128 k-points, 1 k-point for the optics, 18 empty bands): 12 s on 4 vCPUs (Intel Xeon).", "Together these used 7.7 vCPU-minutes."]}}